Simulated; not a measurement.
{"formula": "NbPt3", "space_group": "P2_1/m", "property": "relaxed structure and ground state", "method": {"name": "rVV10", "program": "VASP 6.6.1", "in_general": "The crystal is relaxed with density functional theory in VASP, a plane-wave PAW code, using rVV10, a nonlocal van der Waals functional, with spin. DFT starts from a learned potential's guess (PET-MAD or PET-OMat) where that lies near the starting structure, and from the starting structure too where the guess goes far. A few collinear magnetic orders are tried wherever a moment survives, and the relaxation keeps the starting symmetry unless such an order lowers it. All this is at 0 K, for perfectly ordered crystals, without zero-point energy, spin–orbit coupling or a Hubbard U. VASP gives the energies, forces and stresses, and our own optimiser moves the atoms and the cell, with the stress corrected for the finite cutoff."}, "structure": {"cell": {"a": 4.981, "b": 5.663, "c": 9.493, "beta": 100.66}, "sites": [["Nb", "2e", 0.1204, 0.25, 0.3775], ["Nb", "2e", 0.2872, 0.25, 0.8725], ["Pt", "2e", 0.7077, 0.25, 0.128], ["Pt", "2e", 0.8919, 0.25, 0.6244], ["Pt", "4f", 0.2084, 0.0013, 0.1228], ["Pt", "4f", 0.3804, 0.501, 0.6258]], "relaxed_in": "rVV10", "starting_structure": "a calculated one from the Materials Project", "before_relaxation": {"space_group": "P2_1/m", "cell": {"a": 4.908, "b": 5.582, "c": 9.37, "beta": 100.65}, "sites": [["Nb", "2e", 0.1201, 0.25, 0.3779], ["Nb", "2e", 0.2867, 0.25, 0.8724], ["Pt", "2e", 0.7069, 0.25, 0.1278], ["Pt", "2e", 0.8907, 0.25, 0.6246], ["Pt", "4f", 0.2083, 0.0016, 0.1228], ["Pt", "4f", 0.3809, 0.5009, 0.6259]]}}, "values": {"volume_Å3_per_atom": 16.45, "density_g_per_cm3": 17.12, "formation_energy_eV_per_atom": -0.645, "band_gap_eV": 0.0, "magnetic_order": "none"}, "notes_on_the_results": {"notes": ["Relaxed NbPt₃: space group P2_1/m, 16 atoms in the primitive cell, 16.45 Å³ per atom, 17.12 g/cm³", "Neighbours: Nb1 has 12 Pt at 2.79 to 2.90 Å [anticuboctahedron]. Nb2 has 12 Pt at 2.78 to 2.90 Å [cuboctahedron]. Pt1 has 4 Nb (3 at 2.83 and 1 at 2.90 Å) and 8 Pt (2 at 2.83, 2 at 2.85 and 4 at 2.87 Å) [cuboctahedron]. Pt2 has 4 Nb (1 at 2.78, 1 at 2.79 and 2 at 2.83 Å) and 8 Pt at 2.82 to 2.92 Å [anticuboctahedron]. Pt3 has 8 Pt at 2.82 to 2.91 Å and 4 Nb at 2.85 to 2.90 Å [cuboctahedron]. Pt4 has 8 Pt at 2.82 to 2.92 Å and 4 Nb (2 at 2.85 and 2 at 2.86 Å) [anticuboctahedron]. The shortest Nb–Nb distance is 3.99 Å.", "Formation energy: −0.645 eV per atom, from bcc Nb (space group Im-3m) and fcc Pt (space group Fm-3m).", "Magnetism: no moments. No lower state came from starting with parallel spins.", "Band gap (rVV10): none, so it is a metal. The density of states at the Fermi level, averaged over about 0.1 eV, is 0.47 per eV per atom."]}, "run_times": {"this_calculation": ["VASP, rVV10 single point, 4 runs (16 atoms): from 72 s (24 k-points, spin-polarised, light settings) to 4.4 min (108 k-points, spin-polarised, light settings) on 32 vCPUs (AMD EPYC), summing to 11 min.", "The learned potential PET-OMat, finite-difference Hessian to precondition DFT's relaxation (16 atoms): 10 s on 4 vCPUs (AMD EPYC).", "VASP, rVV10 relaxation (16 atoms, 90 k-points, 4 steps): 9.1 min on 32 vCPUs (Intel Xeon).", "VASP, rVV10 single point with band energies (16 atoms, 192 k-points, bands at 168 k-points): 9.4 min on 32 vCPUs (Intel Xeon).", "Together these used 16 vCPU-hours."]}}